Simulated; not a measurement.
{"formula": "Li2MoO4", "space_group": "R-3", "property": "relaxed structure and ground state", "method": {"name": "HSEsol", "program": "dft", "in_general": "The crystal is relaxed with density functional theory in a plane-wave PAW code, using HSEsol, a hybrid of PBEsol with a quarter of exact exchange at short range, with spin. DFT starts from a learned potential's guess (PET-MAD or PET-OMat) where that lies near the starting structure, and from the starting structure too where the guess goes far. A few collinear magnetic orders are tried wherever a moment survives, and the relaxation keeps the starting symmetry unless such an order lowers it. All this is at 0 K, for perfectly ordered crystals, without zero-point energy, spin–orbit coupling, a Hubbard U or long-range dispersion forces. Here r²SCAN relaxes each crystal first and searches its magnetic orders. HSEsol then relaxes it again on a coarser k-mesh, and its energy is corrected to the usual mesh by the change that r²SCAN shows between the two. In HSE06, where we tested it, that leaves an error of about 2 meV per atom in an insulator, and up to 20 in a metal. Where both functionals give a crystal no moments and a gap of over 0.15 eV, and r²SCAN shows that the coarser mesh displaces its structure, that is corrected in the same way.", "caveats": ["HSEsol keeps HSE06's screening length, which HSE06's authors chose partly by its agreement with 13 solids' measured band gaps, and this crystal may have been among them."]}, "values": {"volume_Å3_per_atom": 13.18, "density_g_per_cm3": 3.13, "formation_energy_eV_per_atom": -2.205, "band_gap_eV": 6.13, "least_direct_gap_eV": 6.18, "magnetic_order": "none"}, "structure": {"cell": {"a": 14.224, "c": 9.481}, "sites": [["Li", "18f", 0.019, 0.2115, 0.4138], ["Li", "18f", 0.023, 0.214, 0.0849], ["Mo", "18f", 0.0193, 0.2149, 0.7494], ["O", "18f", 0.0013, 0.3276, 0.7481], ["O", "18f", 0.0871, 0.2135, 0.5961], ["O", "18f", 0.0892, 0.2151, 0.9021], ["O", "18f", 0.0988, 0.2083, 0.2497]], "relaxed_in": "HSEsol", "starting_structure": "a measured one from the Crystallography Open Database", "before_relaxation": {"space_group": "R-3", "cell": {"a": 14.318, "c": 9.576}, "sites": [["Li", "18f", 0.0194, 0.2117, 0.4139], ["Li", "18f", 0.0242, 0.2136, 0.0851], ["Mo", "18f", 0.0193, 0.2151, 0.7494], ["O", "18f", 0.0019, 0.3283, 0.7487], ["O", "18f", 0.0875, 0.2138, 0.5965], ["O", "18f", 0.0889, 0.2145, 0.9019], ["O", "18f", 0.0996, 0.2098, 0.2502]]}}, "measured": ["Measured at 150 K: a = 14.318 Å and c = 9.576 Å (Yip et al., Dalton Transactions, 2009; COD 7024042). The relaxed volume is 2.3% smaller. In the measured cell, the relaxed fractional coordinates put every atom within 0.03 Å of its measured place."], "notes_on_the_results": {"notes": ["Relaxed Li₂MoO₄: space group R-3, 42 atoms in the primitive cell, 13.18 Å³ per atom, 3.13 g/cm³", "Neighbours: Li1 and Li2 have 4 O at 1.92 to 1.97 Å [LiO₄ tetrahedron, angles 100 to 116°]. Mo has 4 O at 1.75 Å [MoO₄ tetrahedron]. O1, O2, O3 and O4 have 1 Mo at 1.75 Å and 2 Li at 1.92 to 1.97 Å. The shortest Li–Li distance is 3.12 Å and Li–Mo 3.18 Å.", "Formation energy: −2.205 eV per atom, from bcc Li (space group Im-3m), bcc Mo (space group Im-3m) and O₂ molecules.", "Magnetism: no moments.", "r²SCAN had relaxed the crystal to 13.42 Å³ per atom.", "Band gap (HSEsol): 6.13 eV, indirect, from Γ to a point near the zone-boundary point k = (1, 0, 0). The least direct gap is 6.18 eV, at a point near k = (0.92, −0.89, 0.02). On this structure r²SCAN's gap is 5.03 eV, and its least direct gap is 5.07 eV. Here k is in the reciprocal axes of the conventional cell."]}, "run_times": {"this_calculation": ["The learned potential PET-MAD, first guess at the structure, which DFT may not use (42 atoms): 11 s on 4 vCPUs (AMD EPYC).", "r²SCAN single point, 3 runs (42 atoms): from 10 s to 14 s (both of those: 80 k-points) on 16 vCPUs, summing to 35 s.", "r²SCAN single point (42 atoms, 2×2×2 k-mesh): 13 s on 4 vCPUs (Intel Xeon).", "r²SCAN relaxation (42 atoms, 3×3×3 k-mesh, 4 steps): 9 s on 16 vCPUs (Intel Xeon).", "HSEsol relaxation (42 atoms, 2×2×2 k-mesh, 5 steps): 5.8 min on 16 vCPUs (Intel Xeon).", "r²SCAN single point with band energies, 3 runs (42 atoms, 3×3×3 k-mesh): from 9 s (bands at 23 k-points) to 26 s (bands at 48 k-points) on 16 vCPUs, summing to 45 s.", "HSEsol single point with band energies (42 atoms, 3×3×3 k-mesh, bands at 2 k-points): 3.0 min on 16 vCPUs (AMD EPYC).", "Together these used 2.8 vCPU-hours."]}}